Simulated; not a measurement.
{"formula": "RbNaGa2Br8", "space_group": "R-3", "property": "relaxed structure and formation energy", "method": {"name": "r²SCAN+rVV10", "program": "dft"}, "notes": ["A learned potential took the relaxation's first steps, and DFT finished it. No distortion of lower symmetry was looked for, except any that an order of spins or orbitals brings, so the crystal may be unstable against one.", "The hull is built from a list of measured and predicted phases of these elements, in the same method. Most of those were relaxed by a learned potential and then loosely by DFT, which in a few left the potential's cell as it was.", "A label such as Br1 counts that element's sites, in the structure's order.", "The formation energy is relative to bcc Rb, bcc Na, α-Ga and solid Br₂.", "Our list of phases has no other structure of this formula, so none was compared.", "The gap of a halide in r²SCAN+rVV10 is typically 25 to 35% too narrow, by our tests."], "values": {"formation_energy_eV_per_atom": -1.313, "energy_above_hull_meV_per_atom": 0, "cohesive_energy_eV_per_atom": 2.97, "band_gap_eV": 4.08, "gap_is_direct": true, "least_direct_gap_eV": 4.08, "density_g_per_cm3": 3.9, "volume_Å3_per_atom": 31.5, "magnetic_order": "none", "dimensions_of_bonding": 3, "is_polar": false, "nearest_neighbours_Å": {"Ga–Br": 2.33, "Na–Br": 2.95, "Rb–Br": 3.74}, "neighbours": {"Rb": "12 Br (6 at 3.74 and 6 at 3.90 Å) [RbBr₁₂ cuboctahedron]", "Na": "6 Br at 2.95 Å [NaBr₆ octahedron]", "Ga": "4 Br (1 at 2.33 and 3 at 2.34 Å) [GaBr₄ tetrahedron]", "Br1": "1 Ga at 2.33 Å and 3 Rb at 3.90 Å", "Br2": "1 Ga at 2.34 Å, 1 Na at 2.95 Å and 1 Rb at 3.74 Å"}, "lowest_mixture_of_other_formulas": [{"formula": "NaGaBr4", "space_group": "Pnma", "share_of_atoms": 0.5, "formation_energy_eV_per_atom": -1.247, "structure_is_from": "the Materials Project"}, {"formula": "RbGaBr4", "space_group": "P2_1/c", "share_of_atoms": 0.5, "formation_energy_eV_per_atom": -1.372, "structure_is_by_analogy": true}], "energy_above_that_mixture_meV_per_atom": -3}, "structure": {"cell": {"a": 6.75, "c": 28.738}, "sites": [["Rb", "3a", 0, 0, 0], ["Na", "3b", 0, 0, 0.5], ["Ga", "6c", 0, 0, 0.2521], ["Br", "6c", 0, 0, 0.3332], ["Br", "18f", 0.0084, 0.3593, 0.56]], "relaxed_in": "r²SCAN+rVV10", "before_relaxation": {"source": "a calculated one from the Alexandria database", "space_group": "R-3", "cell": {"a": 6.982, "c": 30.334}, "sites": [["Rb", "3a", 0, 0, 0], ["Na", "3b", 0, 0, 0.5], ["Ga", "6c", 0, 0, 0.2509], ["Br", "6c", 0, 0, 0.3289], ["Br", "18f", 0.0003, 0.3557, 0.5603]]}}, "notes_on_the_results": {"notes": ["Through its 6 Br, Na shares corners with 6 Ga. Through its 4 Br, Ga shares corners with 3 Na. That count leaves out Rb.", "No moments survive from a start with parallel spins.", "The band gap is direct, at Γ."], "on_the_method": {"known_error": "On compounds with a large volume per atom in our tests, it missed measured formation enthalpies by 0.06 eV per atom and volumes by 1.7% on average. Its competing phases and elements may have used any of our builds. Put on one zero, their energies agreed within 0.13 meV per atom in nine of ten, but about one magnetic run in fifty ended in another state."}}, "run_times": {"relaxation_and_ground_state": ["The learned potential PET-MAD, first guess at the structure, which DFT may not use (12 atoms): 13 s on 4 vCPUs (AMD EPYC).", "r²SCAN+rVV10 single point, 2 runs (12 atoms): 17 s (108 k-points) and 30 s (32 k-points, spin-polarised) on 4 vCPUs (Intel Xeon).", "r²SCAN+rVV10 relaxation (12 atoms, 32 k-points, 6 steps): 10 s on 16 vCPUs (Intel Xeon).", "r²SCAN+rVV10 single point with band energies (12 atoms, 32 k-points, bands at 50 k-points): 6 s on 16 vCPUs (AMD EPYC).", "r²SCAN+rVV10 single point with band energies (12 atoms, 32 k-points, bands at 3 k-points): 10 s on 4 vCPUs (Intel Xeon).", "Together these used 8.9 vCPU-minutes."]}}